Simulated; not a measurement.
{"formula": "Y2Ag3SbSe6", "space_group": "C2/m", "property": "band gap", "method": {"name": "HSE06, without phonons or spin–orbit coupling, but for the values that name the coupling", "program": "dft", "known_error": "In our tests on 80 compounds of Cu or Ag, HSE06 missed the measured gap by 0.35 eV on average, and was usually too narrow."}, "notes": ["HSE06's band edges were sought on its k-mesh, at points where the ground state's bands lie at or near their edges, and where its own levels pointed to a narrower gap. So a place that symmetry doesn't fix is usually taken from those bands, and is only rough.", "The change that spin–orbit coupling makes to the gap is from HSE06 made self-consistent with it.", "Coordinates of k are in the reciprocal axes of the conventional cell."], "structure": {"cell": {"a": 17.581, "b": 4.138, "c": 8.072, "beta": 100.73}, "sites": [["Ag", "2a", 0, 0, 0], ["Ag", "4i", 0.3306, 0, 0.6769], ["Y", "4i", 0.333, 0, 0.1722], ["Sb", "2c", 0, 0, 0.5], ["Se", "4i", 0.1659, 0, 0.5803], ["Se", "4i", 0.1667, 0, 0.0757], ["Se", "4i", 0.5, 0, 0.2495]], "relaxed_in": "r²SCAN", "starting_structure": "a calculated one from the Alexandria database"}, "values": {"band_gap_eV": 1.15, "gap_type": "indirect", "valence_top_at": "near k = (0.88, 0.2, −0.49)", "conduction_bottom_at": "zone-boundary point k = (0, 0, 0.5)", "least_direct_gap_eV": 1.62, "least_direct_gap_at": "near k = (0.82, 0, 0.41)", "band_gap_with_spin_orbit_eV": 1.11, "least_direct_gap_with_spin_orbit_eV": 1.56}, "ground_state": {"method": "r²SCAN", "program": "dft", "energy_above_hull_meV_per_atom": 39, "band_gap_eV": 0.86, "band_gap_with_spin_orbit_eV": 0.83, "magnetic_order": "none"}, "run_times": {"this_property": ["HSE06 single point with band energies, 2 runs (12 atoms): 15 s (15 k-points, bands at 3 k-points) and 40 s (64 k-points, bands at 7 k-points) on 16 vCPUs (AMD EPYC).", "HSE06 single point (12 atoms, 64 k-points): 31 s on 16 vCPUs (AMD EPYC).", "HSE06+SOC single point with band energies (12 atoms, 15 k-points, bands at 3 k-points): 72 s on 32 vCPUs (AMD EPYC).", "Together these used 61 vCPU-minutes."]}}